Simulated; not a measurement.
{"material": "ZrSi₂ on diamond(001)", "family": "contacts to diamond", "design": {"semiconductor": "diamond", "face": "(001)", "contact": "ZrSi2", "termination": null}, "name": "ZrSi₂ on diamond(001)", "semiconductor": "diamond", "semiconductor_face": "(001)", "contact": "ZrSi2", "contact_structure": "C49", "contact_space_group": "Cmcm", "spin": "none, so any magnetic order is left out", "terminating_element": null, "segregated_element": null, "method": "Periodic cells of alternating semiconductor and contact, each with two interfaces and its own orientation of the contact, which takes the strain. The learned potential PET-MAD chose each cell's endings and arrangement. Our DFT code then relaxed all but the semiconductor's middle in r²SCAN (PAW, 480 eV). A barrier joins r²SCAN's Fermi level to the bulk's HSE06 band edges through the electrostatic potential in that middle, with spin–orbit coupling in the valence edge. It and the interface energy are means of the cell's two interfaces. The interface energy is against the bulk semiconductor and the strained contact, whose strain energy is the learned potential's, at the chemical potentials given, which are in the middle of any range that is left free, and against the pure element for any added atoms. That with no reservoir has each cell at the potentials that favour it least, of those that the two crystals allow. A relaxation has settled once its forces are under 0.12 eV/Å and the next step promises under 0.03 eV, or once they are under 0.35 eV/Å and two steps have gained under 0.03 eV.", "check_against_measurements": {"summary": "This method failed its comparison with measurements on such contacts. Against published hole barriers of 38 contacts on bare or terminated diamond, it was 0.62 eV off (root mean square), and 0.31 eV too high on average. The difference between two contacts or terminations was 0.66 eV off, which ties with the 0.67 eV of predicting none. Compounds and interface energies are unchecked. That comparison came before terminated faces were made to keep their order, and a rerun of most of those cases was no better. The calculated gap is 5.30 eV, against a measured 5.47 (as quoted by Baumann and Nemanich, Journal of Applied Physics 83, 2072, 1998). So these values are this method's, and aren't known to be a real contact's.", "properties": {}}, "notes": ["with one cell, the barrier is that of the arrangement found, and another search could give a different one", "every interface is clean and at 0 K; the search lets the outer 3 to 4 Å of each crystal mix, which for a reactive metal can take up most or all of the contact, as that may be only 11 Å thick", "the search is short and can miss the lowest arrangement, and the barriers have no image lowering or band bending", "the k-mesh is shifted to leave out the zone's centre, so states at a band's very edge aren't sampled; a negative barrier means that the Fermi level lies in the band, and its size is rough", "VASP supplied the band edges' small steps from the k-mesh to the true extrema, and the spin–orbit shift"], "electron_barrier_eV": 3.57, "hole_barrier_eV": 1.72, "hse06_band_gap_eV": 5.3, "interface_energy_J_per_m2": 3.26, "interface_energy_with_no_reservoir_J_per_m2": 3.88, "values_are": "means over the cells", "cells_without_a_result": 0, "barrier_standard_error_eV": 0.14, "barrier_standard_error_is": "from the 0.14 eV by which such a contact's cells usually scatter", "chemical_potentials_against_the_elements_eV": {"C": 0.0, "Zr": -0.99, "Si": -0.5}, "cells": [{"contact_face": "(010)", "contact_strains_percent": [-2.9, -3.4], "area_angstrom2": 25.4, "formula": "C80Si12Zr8", "electron_barrier_eV": 3.57, "hole_barrier_eV": 1.72, "interface_energy_J_per_m2": 3.26, "k_mesh": [6, 6, 1], "largest_force_eV_per_angstrom": 0.296, "relaxation_settled": true, "thickest_mixed_layer_angstrom": 0.0, "contact_atoms": 20, "contact_atoms_over_3.6_angstrom_from_the_semiconductors": 16, "structure_from_the_learned_potential": {"lattice_angstrom": [[5.035, 0.0, 0.0], [0.0, 5.035, 0.0], [2.509, 1.268, 32.091]], "species": ["Si", "Si", "Si", "Si", "Zr", "Zr", "C", "C", "C", "C", "C", "C", "C", "C", "C", "C", "C", "C", "C", "C", "C", "C", "C", "C", "C", "C", "C", "C", "C", "C", "C", "C", "C", "C", "C", "C", "C", "C", "C", "C", "C", "C", "C", "C", "C", "C", "C", "C", "C", "C", "C", "C", "C", "C", "C", "C", "C", "C", "C", "C", "C", "C", "C", "C", "C", "C", "C", "C", "C", "C", "C", "C", "C", "C", "C", "C", "C", "C", "C", "C", "C", "C", "C", "C", "C", "C", "Zr", "Zr", "Si", "Si", "Si", "Si", "Zr", "Zr", "Si", "Si", "Si", "Si", "Zr", "Zr"], "cartesian_positions_angstrom": [[1.262, 1.258, -12.664], [1.264, 3.756, -12.662], [3.807, 1.258, -12.663], [3.807, 3.754, -12.664], [2.535, -0.01, -10.562], [0.016, 2.508, -10.424], [3.411, 3.757, -8.863], [3.406, 1.266, -8.861], [1.66, 3.75, -8.871], [1.655, 1.257, -8.861], [3.696, 2.513, -8.035], [1.352, 2.511, -8.042], [1.341, 5.018, -8.032], [3.694, -0.007, -8.033], [-0.004, 5.021, -7.211], [0.011, 2.509, -7.197], [2.523, -0.001, -7.038], [2.52, 2.521, -7.032], [5.038, 3.765, -6.282], [0.007, 1.249, -6.284], [2.519, 1.254, -6.189], [2.521, 3.779, -6.182], [1.251, 1.254, -5.336], [3.793, 1.259, -5.341], [1.244, 3.776, -5.338], [3.795, 3.783, -5.342], [1.244, -0.003, -4.449], [3.791, 5.037, -4.449], [3.785, 2.522, -4.456], [1.247, 2.516, -4.45], [2.518, 2.518, -3.561], [2.518, 0.0, -3.561], [0.0, 2.518, -3.561], [0.0, 0.0, -3.561], [2.518, 3.777, -2.67], [2.518, 1.259, -2.67], [0.0, 3.777, -2.67], [0.0, 1.259, -2.67], [3.777, 1.259, -1.78], [3.777, 3.777, -1.78], [1.259, 1.259, -1.78], [1.259, 3.777, -1.78], [3.777, 2.518, -0.89], [3.777, 5.036, -0.89], [1.259, 2.518, -0.89], [1.259, 5.036, -0.89], [0.0, 0.0, 0.0], [0.0, 2.518, 0.0], [2.518, 0.0, 0.0], [2.518, 2.518, 0.0], [0.0, 1.259, 0.89], [0.0, 3.777, 0.89], [2.518, 1.259, 0.89], [2.518, 3.777, 0.89], [1.259, 3.777, 1.78], [1.259, 1.259, 1.78], [3.777, 3.777, 1.78], [3.777, 1.259, 1.78], [1.259, 0.0, 2.67], [1.259, 2.518, 2.67], [3.777, 0.0, 2.67], [3.777, 2.518, 2.67], [2.518, 2.518, 3.561], [2.518, 0.0, 3.561], [5.036, 2.518, 3.561], [5.036, 0.0, 3.561], [0.003, 1.253, 4.452], [2.506, 1.257, 4.453], [2.504, 3.779, 4.446], [0.006, 3.782, 4.454], [3.77, 3.783, 5.299], [3.774, 1.267, 5.296], [1.259, 3.781, 5.389], [1.253, 1.262, 5.389], [3.773, 5.046, 6.144], [3.774, 2.522, 6.15], [1.254, 0.0, 6.308], [1.254, 2.522, 6.31], [2.59, 2.523, 7.136], [4.955, 2.525, 7.135], [4.939, 5.043, 7.156], [2.607, 5.043, 7.155], [2.898, 3.789, 7.972], [4.649, 3.789, 7.972], [4.655, 1.261, 7.973], [2.898, 1.258, 7.975], [1.262, 5.041, 9.537], [3.779, 2.524, 9.674], [2.511, 1.249, 11.775], [0.02, 3.79, 11.776], [0.02, 1.249, 11.777], [2.51, 3.79, 11.779], [3.781, 5.037, 13.97], [1.264, 2.519, 13.966], [1.262, 5.038, 14.832], [3.782, 2.519, 14.822], [2.524, 3.774, 16.372], [0.004, 1.26, 16.38], [0.006, 3.777, 17.236], [2.522, 1.257, 17.238]]}, "structure_relaxed_in_r2scan": {"lattice_angstrom": [[5.035, 0.0, 0.0], [0.0, 5.035, 0.0], [2.521, 1.255, 32.103]], "species": ["Si", "Si", "Si", "Si", "Zr", "Zr", "C", "C", "C", "C", "C", "C", "C", "C", "C", "C", "C", "C", "C", "C", "C", "C", "C", "C", "C", "C", "C", "C", "C", "C", "C", "C", "C", "C", "C", "C", "C", "C", "C", "C", "C", "C", "C", "C", "C", "C", "C", "C", "C", "C", "C", "C", "C", "C", "C", "C", "C", "C", "C", "C", "C", "C", "C", "C", "C", "C", "C", "C", "C", "C", "C", "C", "C", "C", "C", "C", "C", "C", "C", "C", "C", "C", "C", "C", "C", "C", "Zr", "Zr", "Si", "Si", "Si", "Si", "Zr", "Zr", "Si", "Si", "Si", "Si", "Zr", "Zr"], "cartesian_positions_angstrom": [[1.243, 1.278, -12.664], [1.244, 3.768, -12.672], [3.788, 1.276, -12.673], [3.789, 3.766, -12.664], [2.516, 0.006, -10.562], [-0.002, 2.522, -10.373], [3.39, 3.766, -8.866], [3.389, 1.28, -8.862], [1.641, 3.764, -8.868], [1.638, 1.279, -8.865], [3.684, 2.524, -8.019], [1.345, 2.523, -8.022], [1.332, 5.038, -8.04], [3.696, 0.003, -8.035], [-0.002, 5.038, -7.217], [-0.002, 2.512, -7.195], [2.511, -0.002, -7.055], [2.513, 2.517, -7.026], [5.034, 3.778, -6.288], [-0.004, 1.254, -6.28], [2.514, 1.254, -6.188], [2.514, 3.78, -6.186], [1.244, 1.255, -5.339], [3.784, 1.255, -5.34], [1.243, 3.779, -5.345], [3.787, 3.779, -5.346], [1.246, -0.003, -4.449], [3.79, 5.032, -4.45], [3.788, 2.52, -4.453], [1.247, 2.52, -4.453], [2.518, 2.518, -3.561], [2.518, 0.0, -3.561], [0.0, 2.518, -3.561], [0.0, 0.0, -3.561], [2.518, 3.777, -2.67], [2.518, 1.259, -2.67], [0.0, 3.777, -2.67], [0.0, 1.259, -2.67], [3.777, 1.259, -1.78], [3.777, 3.777, -1.78], [1.259, 1.259, -1.78], [1.259, 3.777, -1.78], [3.777, 2.518, -0.89], [3.777, 5.036, -0.89], [1.259, 2.518, -0.89], [1.259, 5.036, -0.89], [0.0, 0.0, 0.0], [0.0, 2.518, 0.0], [2.518, 0.0, 0.0], [2.518, 2.518, 0.0], [0.0, 1.259, 0.89], [0.0, 3.777, 0.89], [2.518, 1.259, 0.89], [2.518, 3.777, 0.89], [1.259, 3.777, 1.78], [1.259, 1.259, 1.78], [3.777, 3.777, 1.78], [3.777, 1.259, 1.78], [1.259, 0.0, 2.67], [1.259, 2.518, 2.67], [3.777, 0.0, 2.67], [3.777, 2.518, 2.67], [2.518, 2.518, 3.561], [2.518, 0.0, 3.561], [5.036, 2.518, 3.561], [5.036, 0.0, 3.561], [0.013, 1.259, 4.449], [2.509, 1.26, 4.45], [2.511, 3.776, 4.449], [0.008, 3.776, 4.449], [3.777, 3.772, 5.296], [3.779, 1.257, 5.296], [1.26, 3.768, 5.386], [1.26, 1.256, 5.39], [3.778, 5.032, 6.136], [3.778, 2.515, 6.16], [1.262, -0.006, 6.3], [1.261, 2.513, 6.321], [2.598, 2.516, 7.143], [4.959, 2.518, 7.142], [4.948, 5.036, 7.125], [2.609, 5.032, 7.127], [2.9, 3.79, 7.972], [4.652, 3.793, 7.97], [4.657, 1.243, 7.97], [2.904, 1.24, 7.97], [1.26, 5.035, 9.48], [3.778, 2.517, 9.666], [2.506, 1.246, 11.778], [0.015, 3.789, 11.778], [0.016, 1.244, 11.769], [2.505, 3.791, 11.77], [3.778, 5.036, 13.989], [1.26, 2.518, 13.977], [1.259, 5.037, 14.84], [3.78, 2.516, 14.828], [2.521, 3.775, 16.369], [-0.0, 1.261, 16.381], [0.001, 3.777, 17.22], [2.519, 1.26, 17.232]]}}], "notes_on_the_results": {"notes": ["the search could add or remove atoms at the chemical potentials given, as if from a reservoir, and the interface energy includes what that gained; had the two crystals been their only source, with pure elements left over, the same cells would give 3.88 J/m², or less if those elements reacted in turn"]}, "run_times": ["structure search with the learned potential PET-MAD (100 atoms): 1,056 s on 16 vCPUs (AMD EPYC).", "r²SCAN relaxation in our DFT code (100 atoms): 185 s on 16 vCPUs (AMD EPYC).", "r²SCAN single point in our DFT code (100 atoms): 109 s on 16 vCPUs (AMD EPYC)."]}